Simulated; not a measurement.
{"formula": "Na2CeCuF8", "space_group": "P-1", "property": "relaxed structure and formation energy", "method": {"name": "r²SCAN+U (U = 3 eV on Cu)", "program": "dft", "known_error": "On oxides, oxysalts and halides of mono- and divalent Cu in our tests, each left out of the fit of its elements' energies, it missed measured formation enthalpies by 0.02 eV per atom on average."}, "notes": ["A learned potential took the relaxation's first steps, and DFT finished it. No distortion of lower symmetry was looked for, except any that an order of spins or orbitals brings, so the crystal may be unstable against one.", "The hull is built from a list of measured and predicted phases of these elements, in the same method. Most of those were relaxed by a learned potential and then loosely by DFT, which in a few left the potential's cell as it was.", "The energies of the metals with a U, and of O₂, F₂ and Cl₂, each have a shift that is fitted to measured formation enthalpies.", "A label such as F1 counts that element's sites, in the structure's order.", "The formation energy is relative to bcc Na, fcc Ce, Cu's fitted energy and F₂'s fitted energy.", "Our list of phases has no other structure of this formula, so none was compared.", "In our tests on five chlorides and bromides, the gap in r²SCAN with a U was up to 1.5 eV too narrow. We have tested no fluoride, whose gap may be several eV too narrow.", "r²SCAN+U can choose the wrong magnetic order, or give one to a crystal that really has none."], "caution": "Some of these results are doubtful; see the notes after them.", "values": {"formation_energy_eV_per_atom": -3.139, "energy_above_hull_meV_per_atom": 39, "band_gap_eV": 1.6, "gap_is_direct": false, "least_direct_gap_eV": 1.64, "density_g_per_cm3": 4.16, "volume_Å3_per_atom": 13.36, "magnetic_order": "ferromagnetic", "kind_of_order_is_decided_in_this_method": false, "net_moment_μB_per_formula_unit": 1.0, "dimensions_of_bonding": 3, "is_polar": false, "nearest_neighbours_Å": {"Cu–F": 1.87, "Ce–F": 2.14, "Na–F": 2.26}, "neighbours": {"Na": "8 F (7 at 2.26 to 2.60 and 1 at 3.02 Å) [distorted NaF₈ cube]", "Ce": "8 F at 2.14 to 2.36 Å [CeF₈ cube]", "Cu": "4 F (2 at 1.87 and 2 at 1.93 Å) [CuF₄ square, angles 87 to 93°]", "F1": "1 Ce at 2.14 Å and 2 Na at 2.36 Å", "F2": "1 Cu at 1.93 Å, 1 Ce at 2.32 Å and 2 Na at 2.50 and 2.60 Å", "F3": "1 Cu at 1.87 Å and 2 Na at 2.26 and 2.28 Å", "F4": "2 Ce at 2.25 and 2.36 Å and 2 Na at 2.31 and 3.02 Å"}, "shortest_distances_of_other_pairs_Å": {"Na–Cu": 3.43, "Na–Na": 3.45, "Ce–Ce": 3.87, "Cu–Cu": 3.87, "Na–Ce": 3.89, "Ce–Cu": 3.94}, "lowest_mixture_of_other_formulas": [{"formula": "Na2CeF6", "space_group": "P321", "share_of_atoms": 0.75, "formation_energy_eV_per_atom": -3.611, "structure_is_from": "the Materials Project"}, {"formula": "CuF2", "space_group": "P2_1/c", "share_of_atoms": 0.25, "formation_energy_eV_per_atom": -1.878, "structure_is_from": "the Materials Project"}], "energy_above_that_mixture_meV_per_atom": 39}, "structure": {"cell": {"a": 3.87, "b": 5.267, "c": 7.889, "alpha": 86.35, "beta": 89.85, "gamma": 87.77}, "sites": [["Na", "2i", 0.4921, 0.4621, 0.2845], ["Ce", "1a", 0, 0, 0], ["Cu", "1b", 0, 0, 0.5], ["F", "2i", 0.0182, 0.3283, 0.8253], ["F", "2i", 0.0249, 0.1488, 0.2706], ["F", "2i", 0.3694, 0.7671, 0.4677], ["F", "2i", 0.496, 0.7778, 0.9515]], "relaxed_in": "r²SCAN+U (U = 3 eV on Cu)", "before_relaxation": {"source": "a calculated one from the Alexandria database", "space_group": "P-1", "cell": {"a": 3.947, "b": 5.392, "c": 7.962, "alpha": 85.61, "beta": 89.55, "gamma": 87.33}, "sites": [["Na", "2i", 0.4875, 0.4657, 0.2811], ["Ce", "1a", 0, 0, 0], ["Cu", "1b", 0, 0, 0.5], ["F", "2i", 0.0226, 0.3271, 0.8263], ["F", "2i", 0.0297, 0.1422, 0.2695], ["F", "2i", 0.3583, 0.7629, 0.4712], ["F", "2i", 0.4918, 0.7829, 0.9521]]}}, "notes_on_the_results": {"notes": ["Another state ties with parallel spins, which are shown by convention.", "The lowest orders that were compared lie within 1 meV per magnetic atom of each other, so in this method the crystal would order only below about 10 K, if at all, unless other pairs of spins couple more strongly.", "Through its 8 F, Na shares edges with 4 Na, 4 Ce and 1 Cu, and corners with 2 Cu. Through its 8 F, Ce shares edges with 8 Na and 2 Ce, and corners with 2 Cu. Through its 4 F, Cu shares edges with 2 Na, and corners with 4 Na and 2 Ce.", "The magnetic order is undecided, since the lowest states are too close to rank with confidence.", "Occupations of the d shells' natural orbitals, out of 1 for each spin, with U = 3 eV on Cu: Cu, majority 1.00 × 2, 0.99 × 2, 0.98 and minority 1.00 × 2, 0.99, 0.98, 0.23.", "The electrons with a U may settle in several states, and this is the lowest that a search found in this cell.", "The band gap is indirect, from the zone-boundary point k = (0, 0.5, 0.5) to the zone-boundary point k = (0.5, 0, 0.5). Both edges of the gap belong to the majority spin. The least direct gap within one spin lies at the zone-boundary point k = (0.5, 0, 0.5). Here k is in the reciprocal axes of the conventional cell."]}, "run_times": {"relaxation_and_ground_state": ["The learned potential PET-MAD, first guess at the structure, which DFT may not use (12 atoms): 10 s on 4 vCPUs (AMD EPYC).", "r²SCAN+U single point, 7 runs (12 atoms): from 19 s (32 k-points, spin-polarised, light settings) to 60 s (60 k-points, spin-polarised) on 4 vCPUs (Intel Xeon), summing to 4.3 min.", "r²SCAN+U single point, 9 runs (spin-polarised): from 7 s (24 atoms, 30 k-points, light settings) to 83 s (24 atoms, 120 k-points) on 16 vCPUs, summing to 4.4 min.", "r²SCAN+U search for the lowest filling of the orbitals, 2 runs (12 atoms, 18 k-points, spin-polarised, light settings): 19 to 26 s each on 4 vCPUs (Intel Xeon).", "r²SCAN+U relaxation (12 atoms, 60 k-points, spin-polarised, 8 steps): 94 s on 16 vCPUs (Intel Xeon).", "r²SCAN+U single point with band energies, 2 runs (12 atoms, 240 k-points, spin-polarised): 41 s (bands at 52 k-points) and 54 s (bands at 203 k-points) on 16 vCPUs (Intel Xeon).", "Together these used 2.4 vCPU-hours."]}}